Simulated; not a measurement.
{"formula": "La2MgAg3Zn4", "space_group": "P-4m2", "property": "electric field gradients and quadrupole couplings", "method": {"name": "r²SCAN", "program": "dft", "known_error": "In our tests on 74 crystals, 83 quadrupole couplings of various elements lay typically 10% from the measured ones, and within 25% four times in five, though small ones can be far off."}, "notes": ["The gradients are for atoms at rest. Vzz is the tensor's principal value of largest size. A coupling is the size of eQVzz/h, for the isotope's tabulated quadrupole moment Q (Stone, IAEA, INDC(NDS)-0833, 2021). A site's number counts its element's sites in the structure's order."], "structure": {"cell": {"a": 4.25, "c": 11.809}, "sites": [["La", "2g", 0, 0.5, 0.2593], ["Mg", "1a", 0, 0, 0], ["Ag", "1b", 0.5, 0.5, 0], ["Ag", "2g", 0, 0.5, 0.6327], ["Zn", "1c", 0.5, 0.5, 0.5], ["Zn", "1d", 0, 0, 0.5], ["Zn", "2g", 0, 0.5, 0.855]], "relaxed_in": "r²SCAN", "starting_structure": "a calculated one from the Alexandria database"}, "values": {"sites": {"La": {"Vzz_1e21_V_per_m2": 5.27, "asymmetry": 0.47, "Vzz_axis": "along c", "isotope": "139La", "quadrupole_coupling_size_MHz": 26.2, "highest_NQR_line_MHz": 5.49}, "Mg": {"Vzz_1e21_V_per_m2": -1.11, "asymmetry": 0.0, "isotope": "25Mg", "quadrupole_coupling_size_MHz": 5.34, "highest_NQR_line_MHz": 1.6}, "Ag1": {"Vzz_1e21_V_per_m2": -6.54, "asymmetry": 0.0}, "Ag2": {"Vzz_1e21_V_per_m2": -4.08, "asymmetry": 0.14}, "Zn1": {"Vzz_1e21_V_per_m2": -2.93, "asymmetry": 0.0, "isotope": "67Zn", "quadrupole_coupling_size_MHz": 8.63, "highest_NQR_line_MHz": 2.59}, "Zn2": {"Vzz_1e21_V_per_m2": -3.2, "asymmetry": 0.0, "isotope": "67Zn", "quadrupole_coupling_size_MHz": 9.43, "highest_NQR_line_MHz": 2.83}, "Zn3": {"Vzz_1e21_V_per_m2": -2.09, "asymmetry": 0.29, "isotope": "67Zn", "quadrupole_coupling_size_MHz": 6.18, "highest_NQR_line_MHz": 1.82}}}, "ground_state": {"method": "r²SCAN", "program": "dft", "energy_above_hull_meV_per_atom": 73, "magnetic_order": "none"}, "notes_on_the_results": {"notes": ["At Mg, Ag1, Ag2, Zn1, Zn2 and Zn3, a coarser mesh of k-points may change the gradient by up to a quarter, or by 0.04 × 10²¹ V/m² where it is small."]}, "run_times": {"this_property": ["r²SCAN single point with electric field gradients (10 atoms, 1,960 k-points): 36 s on 16 vCPUs (AMD EPYC).", "r²SCAN single point with electric field gradients (10 atoms, 864 k-points): 57 s on 4 vCPUs (AMD EPYC).", "Together these used 13 vCPU-minutes."]}}